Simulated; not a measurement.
{"formula": "Y2AgC", "space_group": "P2_1/m", "property": "Bader charges", "method": {"name": "r²SCAN, with Bader's analysis of the density", "program": "our DFT code", "known_error": "In our tests on over 100 crystals, our DFT code's and VASP's mean charges of an element differed by 0.01 e in the median, and by about 0.3 e at most, in perchlorates, where our DFT code's match a calculation with all the electrons."}, "notes": ["A Bader charge is not an oxidation state: in a salt it's usually smaller, and in an alloy it also counts how the atoms share the space.", "Our own script averages the atoms' charges, and gives any maximum of the density on a bond between two like atoms of a non-metal or metalloid to those atoms.", "Electrons between the atoms, as in an electride, count as an atom's unless the density has a maximum there."], "caution": "The crystal's structure or ground state is in some doubt; see the notes after the results.", "structure": {"cell": {"a": 6.338, "b": 3.668, "c": 7.609, "beta": 106.67}, "sites": [["Y", "2e", 0.018, 0.25, 0.3128], ["Y", "2e", 0.4766, 0.25, 0.6769], ["Ag", "2e", 0.2865, 0.25, 0.0015], ["C", "2e", 0.7539, 0.25, 0.504]], "relaxed_in": "r²SCAN", "starting_structure": "a calculated one from the Alexandria database"}, "values": {"mean_charges_e": {"Y": 1.7, "Ag": -1.11, "C": -2.3}, "mean_basin_volumes_Å3": {"Y": 15.9, "Ag": 32.2, "C": 20.6}}, "ground_state": {"method": "r²SCAN", "program": "our DFT code", "energy_above_hull_meV_per_atom": 57, "magnetic_order": "ferromagnetic"}, "notes_on_the_results": {"notes": ["The remaining notes are on the crystal's structure and ground state.", "DFT often gives a metal weak moments that the real one lacks, so this one's may not be real."]}, "run_times": {"this_property": ["Our DFT code, r²SCAN single point with Bader charges (8 atoms, 540 k-points, spin-polarised): 19 s on 16 vCPUs (AMD EPYC)."]}}